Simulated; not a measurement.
{"formula": "Gd2HfO5", "space_group": "Pnma", "property": "orbital make-up of the electronic states", "method": {"name": "r²SCAN, with Löwdin's projections of the states", "program": "our DFT code", "known_error": "In our tests on 61 crystals, our DFT code and VASP agreed within 0.05 eV on a centre and 1 point on a share nine times in ten, but another choice of orbitals often changes a share by 10 to 60% of itself, and typically moves a centre by 0.1 eV, or by 0.3 for an early metal's d and 0.7 for a metal's p."}, "notes": ["Our DFT code projects the states on free atoms' orbitals, made orthogonal by Löwdin's method, and our own script averages over energy, so counts and shares are approximate.", "A shell's centre is the mean energy of the middle 80% of its filled states, over all its element's atoms, and its marks are the means around their 10% and 90% points. Its count includes its share of the bonds, so a formally empty shell has one too.", "What a shell has below the lowest energy that is counted, as in the 2s bands of N, O and F, is left out, so its count can be short.", "r²SCAN puts Gd's filled 4f states about 3 eV too high, and its empty ones too low.", "Energies are from the valence-band top, and states are counted down to −12 eV. A shell may have gaps between its marks, so its centre is a mean and needn't be a level. Weight in a distant band can pull a mark far out, and the centre too.", "The shares of the highest filled and the lowest empty state are means over any states that are degenerate with them. Those within 0.3 eV can differ, since a flatter band nearby can outweigh that state.", "The d shell of Gd is wide enough to take in part of the neighbours' states, so its weight in the filled states can be too high.", "These states are calculated without spin–orbit coupling, which would split Gd 4f and Hf 5d.", "The remaining notes are on the crystal's structure and ground state.", "The gap in r²SCAN is typically 20 to 30% too narrow, by our tests.", "r²SCAN can choose the wrong magnetic order, or give one to a crystal that really has none."], "caution": "Some of these results are doubtful; see the notes after them.", "structure": {"cell": {"a": 10.725, "b": 3.777, "c": 11.619}, "sites": [["Gd", "4c", 0.1239, 0.25, 0.2257], ["Gd", "4c", 0.131, 0.25, 0.5606], ["Hf", "4c", 0.1657, 0.25, 0.8884], ["O", "4c", 0.2325, 0.25, 0.0522], ["O", "4c", 0.2472, 0.25, 0.7331], ["O", "4c", 0.2635, 0.25, 0.3905], ["O", "4c", 0.4902, 0.25, 0.6509], ["O", "4c", 0.4988, 0.25, 0.1049]], "relaxed_in": "r²SCAN", "starting_structure": "a calculated one from the Alexandria database"}, "values": {"filled_shells": {"Gd 5d": {"electrons_per_atom": 1.2, "centre_eV": -2.23, "lower_mark_eV": -3.6, "upper_mark_eV": -0.8}, "Gd 4f": {"electrons_per_atom": 7.1, "centre_eV": -2.07, "lower_mark_eV": -2.4, "upper_mark_eV": -1.4}, "Hf 5d": {"electrons_per_atom": 1.8, "centre_eV": -2.97, "lower_mark_eV": -4.0, "upper_mark_eV": -1.4}, "O 2p": {"electrons_per_atom": 4.9, "centre_eV": -1.8, "lower_mark_eV": -3.6, "upper_mark_eV": -0.3}}, "shares_within_0.3_eV_of_the_valence_band_top_percent": {"O 2p": 85, "Gd 4f": 9, "Gd 5d": 2, "Hf 5d": 1, "the rest": 3}, "shares_within_0.3_eV_of_the_conduction_band_bottom_percent": {"Gd 4f": 25, "Gd 5d": 7, "O 2p": 5, "Hf 5d": 4, "the rest": 60}, "shares_of_the_highest_filled_state_percent": {"O 2p": 85, "Gd 4f": 10, "Gd 5d": 3, "the rest": 2}, "shares_of_the_lowest_empty_state_percent": {"Gd 4f": 11, "Gd 5d": 5, "Hf 5d": 3, "O 2p": 2, "the rest": 79}}, "ground_state": {"method": "r²SCAN", "program": "our DFT code", "energy_above_hull_meV_per_atom": 49, "magnetic_order": "antiferromagnetic", "kind_of_order_is_decided_in_this_method": false}, "notes_on_the_results": {"notes": ["The rest of the states lies in shells that aren't named, such as most elements' outer s, or in no orbital, as between the atoms. At the conduction-band bottom it is so large that the named shells are a poor description. Most metals' empty p shells aren't projected on, so their neighbours' counts and shares take in part of that weight.", "The remaining notes are on the crystal's structure and ground state.", "The magnetic order is undecided, since the lowest states are too close to rank with confidence."]}, "run_times": {"this_property": ["Our DFT code, r²SCAN single point with density of states (32 atoms, 63 k-points, 450-point k-mesh for the density of states, spin-polarised): 7.5 min on 16 vCPUs (AMD EPYC)."]}}